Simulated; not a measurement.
{"formula": "ZrSnS2", "space_group": "R-3m", "property": "orbital make-up of the electronic states", "method": {"name": "r²SCAN, with Löwdin's projections of the states", "program": "our DFT code", "known_error": "In our tests on 61 crystals, our DFT code and VASP agreed within 0.05 eV on a centre and 1 point on a share nine times in ten, but another choice of orbitals often changes a share by 10 to 60% of itself, and typically moves a centre by 0.1 eV, or by 0.3 for an early metal's d and 0.7 for a metal's p."}, "notes": ["Our DFT code projects the states on free atoms' orbitals, made orthogonal by Löwdin's method, and our own script averages over energy, so counts and shares are approximate.", "A shell's centre is the mean energy of the middle 80% of its filled states, over all its element's atoms, and its marks are the means around their 10% and 90% points. Its count includes its share of the bonds, so a formally empty shell has one too.", "Energies are from the Fermi level, and states are counted down to −17 eV. A shell may have gaps between its marks, so its centre is a mean and needn't be a level. Weight in a distant band can pull a mark far out, and the centre too.", "Densities of states are of both spins, and are converged to about 5%, except beside narrow peaks and in dips. Those at the Fermi level are averaged over about 0.1 eV, so beside a steep edge they take in its tail.", "The rest of the states lies in shells that aren't named, such as most elements' outer s, or in no orbital, as between the atoms. Most metals' empty p shells aren't projected on, so their neighbours' counts and shares take in part of that weight.", "These states are calculated without spin–orbit coupling, which would split Sn 5p."], "values": {"filled_shells": {"Zr 4d": {"electrons_per_atom": 2.9, "centre_eV": null, "lower_mark_eV": null, "upper_mark_eV": -0.3}, "Sn 5s": {"electrons_per_atom": 1.8, "centre_eV": -6.5, "lower_mark_eV": -8.7, "upper_mark_eV": -2.2}, "Sn 5p": {"electrons_per_atom": 2.0, "centre_eV": -2.96, "lower_mark_eV": null, "upper_mark_eV": -0.4}, "S 3p": {"electrons_per_atom": 4.6, "centre_eV": -4.1, "lower_mark_eV": -5.9, "upper_mark_eV": -2.5}}, "states_at_the_fermi_level_per_eV_per_atom": 0.5, "mean_states_per_eV_per_atom_in_ranges_from_the_fermi_level": {"−1.5 to 0 eV": 0.24, "−0.3 to 0 eV": 0.48, "0 to 0.3 eV": 0.51, "0 to 1.5 eV": 0.51}, "shares_at_the_fermi_level_percent": {"Zr 4d": 53, "Sn 5p": 27, "S 3p": 11, "Sn 5s": 4, "the rest": 5}, "states_at_the_fermi_level_per_eV_per_atom_of_its_element": {"Zr 4d": 1.05, "Sn 5s": 0.07, "Sn 5p": 0.54, "S 3p": 0.11}}, "structure": {"cell": {"a": 3.565, "c": 26.252}, "sites": [["Zr", "3a", 0, 0, 0], ["Sn", "3b", 0, 0, 0.5], ["S", "6c", 0, 0, 0.3919]], "relaxed_in": "r²SCAN", "starting_structure": "a calculated one from the Alexandria database"}, "ground_state": {"method": "r²SCAN", "program": "our DFT code", "energy_above_hull_meV_per_atom": 114, "magnetic_order": "none"}, "notes_on_the_results": {"notes": ["Part of Zr 4d lies far down, among the s bands, which pull its lower mark down to −10.6 eV, and can pull its centre too, which comes out at −4.10 eV, so neither is given as a value.", "Part of Sn 5p lies far down, among the s bands, which pull its lower mark down to −8.6 eV, so that isn't given as a value.", "Within 1.5 eV of the Fermi level the density of states, per eV and atom and averaged over about 0.1 eV, is highest (0.62) at +0.80 eV. Within 1.5 eV of the Fermi level it is lowest (0.13) at −0.95 eV."]}, "run_times": {"this_property": ["Our DFT code, r²SCAN single point with density of states (4 atoms, 12×12×12 k-mesh, 21×21×21 k-mesh for the density of states): 15 s on 16 vCPUs (AMD EPYC)."]}}